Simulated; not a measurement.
{"material": "amorphous SiO₂/largely crystalline HfO₂ with an oxide layer of 75% Dy and 25% Ge", "family": "dipole layers between amorphous silica and largely crystalline hafnia", "design": {"dopant": "Ge", "codopant": "Dy", "share": 75}, "added_cations_1e14_per_cm2": {"Dy": 5.44, "Ge": 1.81}, "method": "Learned potentials made this structure. NEP89 quenched the two films, and PET-MAD relaxed them, and then, with every mass set to 25 u, melted the middle of the stack at 5000 K, held it at 3200 K for 4.5 ps, cooled it to 1400 K in 9 ps and then to 100 K, and relaxed it. r²SCAN in our DFT code at 500 eV (PAW, Γ point, dipole correction) then relaxed it for up to 12 steps, towards 0.12 eV/Å. Atoms tagged 0 stayed where the potentials put them, and those tagged 2 moved as one body. The undoped stacks' and crystalline oxides' values were calculated beforehand in our DFT code, with the same PAW files. A threshold shift is the vacuum step of a blank, which is the same stack with a layer of HfO₂, less this stack's. The learned potential is poor for open 4f shells, so it melted Y in place of Dy, and only the DFT relaxation tells the two apart. There Dy is trivalent, with its 4f electrons held in the core, so their levels are left out of the gap.", "check_against_measurements": "This method missed its check: for six elements, differences between mean shifts were 0.32 V off, where 0.25 was allowed and predicting no change gives 0.44. That supports a large change's direction, and not its size. The other quantities are unchecked. Measured with Dy alone, in other stacks: about −0.25 V from a 1 nm cap, of which an unknown share reached the interface (Van Elshocht et al., Journal of Vacuum Science and Technology B 27, 209, 2009). No measured shift was compared for Ge.", "limits": "There is no silicon channel, gate metal or fixed charge, and the layer was put at the interface by hand. The potentials have no explicit long-range electrostatics. PET-MAD's energies favour large dipoles more than r²SCAN's do, so it probably exaggerates differences between layers. The slab's free faces can set its gap. The melt's height is fixed by an assumed volume for each oxide, which the added thickness mostly repeats.", "note": "This is one small glass. Its step scatters from glass to glass by 0.6 to 1.2 V, depending on the layer, so only the mean of many is a prediction. A state's shares are as our DFT code divides it among the atoms, and another division would give other shares.", "caution": "Some of these results are doubtful; see the notes after them.", "zero_of_the_shifts": "The blank only adds HfO₂ to HfO₂, which should shift nothing, yet its vacuum step lies 0.26 ± 0.05 V from that of the stack with no layer, for an unknown cause. So the zero of these shifts is unsure by about that much, and those from the blank were mostly more negative than the measured ones.", "threshold_shift_of_all_cells_V": {"mean": -0.312, "standard_error": 0.073, "cells": 125, "mean_from_the_stack_with_no_layer": -0.043}, "r2SCAN": {"vacuum_step_hafnia_less_silica_eV": -2.493, "slab_gap_eV": 3.444, "highest_filled_state_shares": {"O": 0.94, "Si": 0.04, "Hf": 0.0, "Dy": 0.01, "Ge": 0.0}, "lowest_empty_state_shares": {"O": 0.4, "Si": 0.0, "Hf": 0.6, "Dy": 0.0, "Ge": 0.0}, "threshold_shift_V": 1.438, "largest_force_left_eV_per_angstrom": 0.304, "dopants": {"Dy": {"effective_coordination_number": 5.02, "oxygen_bond_angstrom": 2.27, "share_of_its_oxygens_on_Si": 0.43, "share_of_its_oxygens_on_Hf": 0.43}, "Ge": {"effective_coordination_number": 4.21, "oxygen_bond_angstrom": 1.805, "share_of_its_oxygens_on_Si": 0.0, "share_of_its_oxygens_on_Hf": 0.78}}, "Si_O_Si_bridges": 44, "oxygens_on_one_Si": 8, "O_O_bonds": 0}, "structure_from_the_learned_potentials": {"cell_angstrom": [10.5, 10.5, 29.0], "elements": "O Si O O O Si Si Si Si O O Si O O Si O O Si O O O Si O O O O O Si Si Si O O O O O Si O Si O Si O O O Si Si O O O Si Si O O Si O Si O O O O O O Si O O Si O O O O O O Si Hf O O Hf O Hf O Hf O O Hf O Hf O O O O O Hf Hf Hf O O Hf O O O Hf O Hf O Hf O O O O Hf Hf Hf Hf O Hf O O O Hf O O O O O Hf O Hf O O O O Hf O O O O Hf O O O O O Hf O O O Dy Dy O Dy O Dy O Dy O O O Ge O O O Ge Dy O O O", "tags": "000101101000011110101101111000110100010111000001100111101000011001010111222211211122221111112221221122221111221112222112212122111112211121222211111111111111111111111", "positions_angstrom": [[9.705, 2.914, 5.195], [5.353, 4.503, 6.605], [2.316, 9.972, 5.719], [6.481, 3.826, 10.656], [0.91, 6.389, 7.535], [9.597, 6.114, 11.952], [4.882, 1.103, 13.429], [0.956, 6.766, 5.936], [1.844, 7.133, 11.645], [6.154, 0.969, 7.801], [7.594, 1.298, 5.633], [10.492, 2.656, 8.345], [0.578, 3.699, 7.249], [7.575, 8.717, 9.791], [5.39, 3.786, 11.889], [1.61, 7.113, 10.022], [2.254, 10.272, 10.23], [9.18, 1.547, 5.971], [5.491, 10.248, 10.016], [6.654, 5.392, 6.226], [1.727, 2.893, 10.94], [2.626, 10.143, 11.84], [1.204, 1.643, 8.723], [1.552, 0.147, 12.881], [8.554, 6.174, 13.169], [6.078, 0.248, 14.142], [10.29, 4.629, 11.863], [7.882, 5.614, 7.232], [3.874, 9.891, 6.256], [2.011, 6.292, 8.721], [0.333, 7.169, 12.239], [6.356, 6.31, 9.831], [5.508, 2.968, 6.088], [2.844, 6.058, 12.228], [10.183, 0.298, 5.622], [0.75, 9.684, 6.185], [4.953, 0.424, 5.553], [7.748, 7.152, 9.537], [9.308, 1.839, 7.57], [3.029, 3.318, 9.979], [10.202, 10.457, 10.296], [4.024, 3.976, 11.074], [0.666, 5.363, 5.113], [6.073, 1.426, 6.235], [3.725, 6.947, 6.418], [9.153, 5.271, 6.387], [5.13, 4.514, 8.226], [2.402, 4.663, 9.137], [0.137, 3.221, 11.152], [10.303, 4.247, 5.928], [4.221, 5.457, 5.961], [9.953, 3.34, 9.675], [0.984, 0.082, 9.246], [9.486, 10.183, 13.161], [6.333, 4.738, 9.342], [3.804, 10.355, 7.82], [9.861, 2.005, 11.928], [2.442, 7.147, 5.482], [4.506, 8.368, 6.181], [0.769, 9.697, 7.818], [0.193, 8.203, 5.719], [6.743, 9.614, 10.834], [5.552, 2.378, 12.636], [7.91, 7.113, 7.882], [4.909, 0.551, 8.77], [2.768, 8.488, 11.999], [7.689, 4.542, 8.453], [3.98, 2.011, 9.332], [3.37, 6.848, 8.015], [4.084, 0.215, 12.293], [8.914, 6.535, 10.495], [9.439, 0.438, 11.701], [0.905, 6.575, 23.449], [0.897, 2.573, 21.881], [0.905, 5.098, 22.065], [4.403, 1.321, 23.461], [9.588, 1.119, 19.924], [6.187, 10.293, 18.577], [2.655, 5.425, 23.881], [0.758, 2.303, 19.774], [6.157, 3.696, 20.195], [5.91, 5.449, 16.452], [6.152, 3.985, 22.355], [6.155, 0.173, 23.887], [0.901, 1.318, 23.46], [7.901, 10.352, 22.066], [4.839, 1.228, 17.938], [2.761, 3.674, 20.214], [0.793, 9.282, 18.398], [5.01, 8.767, 17.833], [5.093, 7.334, 16.291], [4.457, 2.362, 19.703], [7.903, 6.574, 23.451], [4.4, 7.822, 21.873], [0.903, 10.353, 22.059], [9.637, 5.027, 18.533], [2.652, 2.615, 23.835], [7.898, 2.575, 21.875], [2.428, 10.454, 16.659], [9.496, 10.297, 18.23], [6.156, 7.864, 23.829], [7.902, 1.323, 23.459], [4.404, 10.35, 22.072], [2.653, 3.983, 22.359], [9.566, 3.703, 20.207], [7.798, 0.228, 11.404], [7.758, 1.093, 18.051], [2.502, 3.724, 16.638], [6.153, 9.236, 22.357], [9.652, 9.239, 22.345], [7.952, 7.627, 19.743], [2.65, 5.032, 18.591], [0.231, 1.695, 17.778], [4.404, 6.569, 23.456], [2.647, 7.867, 23.826], [9.645, 2.619, 23.837], [7.899, 7.824, 21.866], [0.843, 7.612, 19.709], [4.16, 6.38, 18.022], [9.654, 5.43, 23.879], [4.402, 5.098, 22.066], [9.396, 10.431, 16.188], [9.653, 7.87, 23.816], [4.428, 7.647, 19.645], [4.4, 2.571, 21.876], [2.652, 9.236, 22.351], [2.657, 6.528, 20.051], [4.506, 3.834, 18.292], [7.864, 9.043, 18.252], [6.102, 8.99, 20.21], [6.277, 5.028, 18.441], [9.654, 0.175, 23.877], [6.153, 5.423, 23.879], [9.682, 6.452, 20.046], [2.904, 9.117, 19.734], [7.861, 2.334, 19.798], [2.648, 0.173, 23.88], [7.867, 3.692, 18.254], [7.902, 5.102, 22.064], [0.905, 7.824, 21.862], [6.15, 2.616, 23.83], [9.651, 3.987, 22.36], [6.146, 1.154, 20.118], [9.593, 8.94, 20.183], [8.004, 6.244, 18.168], [7.525, 9.268, 13.826], [4.637, 2.703, 16.212], [0.318, 2.213, 15.194], [4.543, 7.143, 12.914], [6.126, 6.464, 19.858], [7.146, 5.24, 14.551], [2.497, 1.2, 19.39], [0.831, 0.173, 14.882], [6.56, 7.523, 14.881], [3.808, 7.358, 14.923], [6.841, 3.137, 15.438], [2.355, 10.219, 18.345], [6.266, 8.674, 12.082], [0.91, 6.281, 18.171], [5.619, 5.035, 12.951], [0.854, 3.102, 16.631], [8.592, 2.215, 16.21], [3.89, 1.676, 14.562], [9.865, 4.149, 16.593], [0.927, 3.871, 18.554]]}, "structure_after_r2SCAN": {"cell_angstrom": [10.5, 10.5, 29.0], "elements": "O Si O O O Si Si Si Si O O Si O O Si O O Si O O O Si O O O O O Si Si Si O O O O O Si O Si O Si O O O Si Si O O O Si Si O O Si O Si O O O O O O Si O O Si O O O O O O Si Hf O O Hf O Hf O Hf O O Hf O Hf O O O O O Hf Hf Hf O O Hf O O O Hf O Hf O Hf O O O O Hf Hf Hf Hf O Hf O O O Hf O O O O O Hf O Hf O O O O Hf O O O O Hf O O O O O Hf O O O Dy Dy O Dy O Dy O Dy O O O Ge O O O Ge Dy O O O", "tags": "000101101000011110101101111000110100010111000001100111101000011001010111222211211122221111112221221122221111221112222112212122111112211121222211111111111111111111111", "positions_angstrom": [[9.705, 2.914, 5.195], [5.353, 4.503, 6.605], [2.316, 9.972, 5.719], [6.521, 3.794, 10.591], [0.91, 6.389, 7.535], [9.558, 6.14, 11.97], [4.929, 1.08, 13.3], [0.956, 6.766, 5.936], [1.838, 7.115, 11.581], [6.154, 0.969, 7.801], [7.594, 1.298, 5.633], [10.492, 2.656, 8.345], [0.578, 3.699, 7.249], [7.601, 8.722, 9.762], [5.426, 3.759, 11.793], [1.522, 7.121, 9.98], [2.306, 10.29, 10.154], [9.18, 1.547, 5.971], [5.446, 10.183, 9.975], [6.654, 5.392, 6.226], [1.711, 2.944, 10.944], [2.674, 10.11, 11.746], [1.204, 1.643, 8.723], [1.565, 0.174, 12.717], [8.481, 6.329, 13.162], [6.258, 0.437, 14.114], [10.178, 4.611, 11.908], [7.882, 5.614, 7.232], [3.874, 9.891, 6.256], [2.011, 6.292, 8.721], [0.361, 7.112, 12.261], [6.357, 6.315, 9.852], [5.508, 2.968, 6.088], [2.896, 6.036, 12.028], [10.183, 0.298, 5.622], [0.75, 9.684, 6.185], [4.953, 0.424, 5.553], [7.76, 7.157, 9.528], [9.308, 1.839, 7.57], [3.018, 3.317, 9.952], [10.208, 10.416, 10.168], [4.04, 3.946, 11.033], [0.666, 5.363, 5.113], [6.073, 1.426, 6.235], [3.725, 6.947, 6.418], [9.153, 5.271, 6.387], [5.13, 4.514, 8.226], [2.407, 4.668, 9.13], [0.116, 3.256, 11.125], [10.303, 4.247, 5.928], [4.221, 5.457, 5.961], [9.962, 3.403, 9.645], [1.021, 0.076, 9.195], [9.345, 10.092, 12.843], [6.336, 4.744, 9.318], [3.804, 10.355, 7.82], [9.854, 1.969, 11.8], [2.442, 7.147, 5.482], [4.506, 8.368, 6.181], [0.769, 9.697, 7.818], [0.193, 8.203, 5.719], [6.776, 9.685, 10.74], [5.597, 2.311, 12.46], [7.91, 7.113, 7.882], [4.909, 0.551, 8.77], [2.767, 8.469, 11.846], [7.689, 4.542, 8.453], [3.97, 2.002, 9.325], [3.37, 6.848, 8.015], [4.17, 0.074, 12.246], [8.916, 6.544, 10.497], [9.354, 0.457, 11.447], [0.064, 6.793, 22.763], [0.056, 2.791, 21.195], [0.064, 5.316, 21.379], [3.562, 1.539, 22.775], [8.765, 1.326, 19.316], [5.371, 10.549, 17.887], [1.814, 5.642, 23.195], [-0.077, 2.53, 19.084], [5.284, 3.883, 19.556], [5.088, 5.459, 15.891], [5.311, 4.202, 21.669], [5.314, 0.391, 23.202], [0.06, 1.536, 22.775], [7.06, 10.569, 21.381], [4.071, 1.53, 17.304], [1.839, 3.893, 19.511], [0.038, 9.483, 17.825], [4.209, 8.972, 17.248], [4.568, 7.46, 15.809], [3.61, 2.556, 19.035], [7.062, 6.792, 22.766], [3.558, 8.04, 21.188], [0.062, 10.571, 21.374], [8.759, 5.229, 17.867], [1.811, 2.833, 23.15], [7.057, 2.792, 21.19], [1.819, 10.534, 16.148], [8.712, 10.464, 17.662], [5.314, 8.082, 23.143], [7.061, 1.54, 22.774], [3.563, 10.567, 21.386], [1.812, 4.2, 21.674], [8.782, 3.917, 19.542], [7.753, 0.442, 11.06], [7.014, 1.288, 17.345], [1.6, 3.992, 15.94], [5.312, 9.454, 21.671], [8.811, 9.457, 21.66], [7.084, 7.856, 19.053], [1.79, 5.23, 17.864], [-0.608, 1.823, 17.131], [3.562, 6.787, 22.77], [1.806, 8.085, 23.14], [8.804, 2.836, 23.151], [7.058, 8.042, 21.18], [-0.001, 7.771, 19.039], [3.386, 6.57, 17.411], [8.813, 5.647, 23.193], [3.561, 5.316, 21.38], [8.74, 10.287, 15.586], [8.812, 8.087, 23.13], [3.606, 7.867, 19.005], [3.558, 2.788, 21.19], [1.81, 9.453, 21.666], [1.792, 6.74, 19.336], [3.625, 4.069, 17.69], [7.029, 9.258, 17.57], [5.292, 9.221, 19.542], [5.412, 5.214, 17.908], [8.813, 0.392, 23.191], [5.312, 5.64, 23.194], [8.802, 6.657, 19.355], [2.119, 9.349, 19.229], [7.055, 2.52, 19.123], [1.807, 0.39, 23.194], [7.025, 3.976, 17.731], [7.061, 5.319, 21.378], [0.064, 8.041, 21.177], [5.309, 2.833, 23.144], [8.81, 4.204, 21.674], [5.355, 1.357, 19.454], [8.74, 9.154, 19.483], [7.119, 6.482, 17.445], [7.552, 9.15, 13.878], [4.021, 3.211, 15.575], [-0.476, 2.295, 14.593], [4.644, 7.152, 12.552], [5.305, 6.693, 19.267], [7.016, 5.333, 14.546], [1.684, 1.408, 18.785], [0.397, 0.294, 14.43], [6.209, 7.514, 14.599], [3.49, 7.56, 14.348], [6.191, 3.285, 15.024], [1.595, 10.394, 17.817], [6.355, 8.8, 12.036], [0.029, 6.485, 17.477], [5.637, 5.04, 12.799], [-0.063, 3.336, 15.952], [7.763, 1.928, 15.25], [3.796, 1.613, 14.287], [8.895, 4.327, 15.852], [0.025, 4.064, 17.794]]}, "notes_on_the_results": {"known_limit": "Where our DFT code holds a lanthanide's 4f shell in the core, it uses pslibrary's PAW files with an added f projector. That projector was set by agreement with VASP, so a repeat in VASP isn't wholly independent. "}, "run_times": ["melt and quench of 2 cells with the learned potential PET-MAD, 64 runs (165 atoms): 2,456 to 5,057 s each on 4 vCPUs (AMD EPYC, Intel Xeon).", "r²SCAN relaxation in our DFT code, 128 runs (165 atoms): 150 to 1,393 s each on 16 vCPUs (AMD EPYC, Intel Xeon).", "HSE06 single point in our DFT code, 3 runs (165 atoms): 461 to 1,679 s each on 16 vCPUs (AMD EPYC, Intel Xeon)."]}